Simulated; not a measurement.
{"molecule": "IrO(OH)", "what": "How hydroxooxoiridium ionises, takes up an electron and breaks into ions, in the gas", "formula": "HIrO2", "ligands": {"OH": "hydroxo"}, "about": "Each species is calculated as one molecule in vacuum, in its lowest form found. Molecules are chosen to fill series, and some have never been made.", "series": ["The ions of MO(OH), in the gas", "The ions of Ir(O)X, in the gas", "The ions of IrOₙ(OH), in the gas", "The ions of IrO(OH)ₙ, in the gas", "Ions by the loss of O from MO(OH), in the gas", "Ions by the loss of O from Ir(O)X, in the gas", "Ions by the loss of O from IrO(OH)ₙ, in the gas", "Ions by the loss of OH from MO(OH), in the gas", "Ions by the loss of X from Ir(O)X, in the gas", "Ions by the loss of OH from IrOₙ(OH), in the gas"], "method": {"program": "PySCF 2.15.1, with density fitting. Our own code converges most of its orbitals, by direct minimisation, moves the atoms, and does some of its sums in a faster order.", "structures": "Relaxed in ωB97X-D3(BJ) and def2-TZVP (def2-SVP on C and H past 12 atoms), with core potentials beyond Kr, and with diffuse s and p functions for an anion. Differences of its forces gave the harmonic vibrations. Hirshfeld's charges and spins rest on spherical, spin-restricted Hartree–Fock atoms in their ground configurations, with fractional fillings.", "search": "A neutral's shapes, conformers and spins were searched with the learned potential OrbMol-v2, and then with DFT. Each ion was relaxed in its likely spins, first in def2-SVP, from the neutral's structure, from forms that the potential proposed and, with up to 8 atoms, from stretched and bent ones. It's the lowest form that any start reached, even if its bonds changed. Other isomers weren't searched for, and may lie lower.", "energies": "Differences of single points on those structures, with all electrons and scalar relativity (X2C), in x2c-TZVPPall with diffuse s, p and d functions (on H, x2c-TZVPall with a diffuse s). Each electronic state is the lowest found in ωB97X-D3(BJ), and the other methods start from it. Open shells are unrestricted, and so is a singlet where that was found to lower it. The main method is ωB97M-V, whose VV10 term is added after convergence, and B2GP-PLYP is a double hybrid. Each species has the spin that is lowest in ωB97M-V, unless all three other functionals put another lower. PBE0, and r²SCAN more so, tend to spread a hole or an extra electron too widely, which makes such ions too stable. An anion counts only if it holds its electron, in ωB97M-V and at its own structure, since the energy of one that doesn't depends on the basis.", "CCSD(T)": "On BHandHLYP's determinant of the same state, in x2c-QZVPPall with diffuse s to f functions (on H, x2c-TZVPPall with diffuse s and p). The empty orbitals are cut to the natural ones with fillings over about 10⁻⁴, and MP2 adds the rest. The valence is correlated, with the outer core of groups 1 to 12 and the filled d shell of groups 13 and 14. It isn't extrapolated to a complete basis.", "shared_terms": "Every method's value includes the same spin–orbit shift, from two-component X2C with Boettger's screening, in a split-valence basis, with 30% exact and 70% non-collinear Slater exchange, whose spin part is scaled where a transition metal's spin would otherwise change. In tests that scaling itself lowered a state by up to 0.14 eV (2% of an ionisation energy), and which states had it isn't recorded. The shift can also miss much of a degenerate level's lowering, which matters most in small radicals of heavy metals. Adiabatic values and thresholds are for 0 K, with the same unscaled zero-point energies. Vertical ones have none. An affinity is positive where the anion lies below the neutral.", "neutrals_whose_search_was_refined_in_PBE0-D3(BJ)_in_dft": ["OH"]}, "checks_against_measurements": ["On 24 measured vertical ionisation energies of transition metals' compounds (d⁰ and d¹⁰ halides and oxides, metallocenes and two carbonyls), ωB97M-V is off by a mean of 0.22 eV (2.3%), which passes the limit of 5% that was set beforehand, as do its trends. It had no case like this one, so this counts as unchecked.", "On 23 measured adiabatic ionisation energies of transition metals' compounds (small oxides, carbonyls, Cp compounds and three monofluorides), ωB97M-V is off by a mean of 0.22 eV (2.9%), which passes the limit of 5% that was set beforehand, as do its trends. It had no case like this one, so this counts as unchecked.", "On 36 measured adiabatic electron affinities of transition metals' compounds (mostly oxides and carbonyls, with only two halides), ωB97M-V is off by a mean of 0.20 eV (9.8%), which passes the limit of 12% that was set beforehand, as do its trends. It had no case like this one, so this counts as unchecked.", "On 14 measured vertical detachment energies (two thirds of them of metal halides' closed-shell anions), ωB97M-V is off by a mean of 0.13 eV (2.7%), but that is too few to judge. It gave no value for 1 more. Its mean signed error is -2.0%, and its largest is 0.22 eV. Its differences between related molecules are 17% off, and 5 of the 5 that are clearly not zero have the right sign. The other methods' mean errors are PBE0-D3(BJ) 11.1% on 14, r²SCAN-D4 15.0% on 14, B2GP-PLYP-D3(BJ) 5.4% on 14, CCSD(T) 1.2% on 14.", "On 16 measured thresholds of dissociative ionisation (of halomethanes, three hydrides and three carbonyls), ωB97M-V is off by a mean of 0.25 eV (2.1%), which passes the limit of 3% that was set beforehand, as do its trends. It had no case like this one, so this counts as unchecked.", "Vertical affinities and the other thresholds have no check of their own."], "check_of_the_search": "120 of these molecules, of up to 25 atoms, were drawn at random and calculated again from other starts, with twice the search. Of 63 main-group ones, 59 kept their ionisation energies and adiabatic affinity within 0.05 eV (about 0.5% of an ionisation energy), and in 1 a value changed by over 0.2 eV or only one search found the ion. Of 57 with a transition metal, 54 kept their ionisation energies and adiabatic affinity within 0.05 eV (about 0.5% of an ionisation energy), and in none a value changed by over 0.2 eV or only one search found the ion.", "check_in_a_second_code": "Psi4 1.11 repeated ωB97M-V's single points for 56 small molecules drawn at random, from its own first guess and with no search for the electronic state. Of 99 adiabatic ionisation energies and affinities, 88 agree within 0.02 eV (about 0.2% of an ionisation energy, or 1% of an affinity), and 9 differ by over 0.1 eV. In 8 of those Psi4's total energies are the higher, as they would be if it stopped in a higher state. The median difference is 0.3 meV. ", "doubts": ["Some of these results are doubtful; see the notes after them."], "ionisation": {"vertical_ionisation_energy": {"eV": {"ωB97M-V": 9.71, "PBE0-D3(BJ)": 9.66, "r²SCAN-D4": 9.66, "B2GP-PLYP-D3(BJ)": 9.95, "CCSD(T)": 9.72}, "agreement": "They agree on its sign, and span 0.29 eV (3% of ωB97M-V's).", "of_which_eV": {"spin–orbit": 0.13}}, "adiabatic_ionisation_energy": {"eV": {"ωB97M-V": 9.67, "PBE0-D3(BJ)": 9.62, "r²SCAN-D4": 9.66, "B2GP-PLYP-D3(BJ)": 9.68, "CCSD(T)": 9.75}, "agreement": "They agree on its sign, and span 0.13 eV (1% of ωB97M-V's).", "of_which_eV": {"zero-point": 0.01, "spin–orbit": 0.14}}, "the_ion's_relaxation_from_the_neutral's_structure_in_ωB97M-V_eV": -0.07, "the_orbital_that_is_emptied_in_ωB97M-V": {"percent_on": {"Ir 6s": 52, "Ir 5d": 35, "O 2p": 12}, "rms_radius_Å": 1.4, "without_that_electron_it_is_a": "doublet"}}, "attachment": {"vertical_electron_affinity": {"eV": {"ωB97M-V": 1.34, "PBE0-D3(BJ)": 1.35, "r²SCAN-D4": 1.22, "B2GP-PLYP-D3(BJ)": 1.13, "CCSD(T)": 1.16}, "agreement": "They agree on its sign, and span 0.22 eV (16% of ωB97M-V's).", "of_which_eV": {"spin–orbit": 0.07}}, "adiabatic_electron_affinity": {"eV": {"ωB97M-V": 1.96, "PBE0-D3(BJ)": 1.95, "r²SCAN-D4": 1.89, "B2GP-PLYP-D3(BJ)": 1.8, "CCSD(T)": 1.88}, "agreement": "They agree on its sign, and span 0.16 eV (8% of ωB97M-V's).", "of_which_eV": {"zero-point": 0.03, "spin–orbit": -0.01}}, "anion's_vertical_detachment_energy": {"eV": {"ωB97M-V": 2.35, "PBE0-D3(BJ)": 2.35, "r²SCAN-D4": 2.2, "B2GP-PLYP-D3(BJ)": 2.59, "CCSD(T)": 2.18}, "agreement": "They agree on its sign, and span 0.41 eV (17% of ωB97M-V's).", "of_which_eV": {"spin–orbit": -0.18}}, "the_ion's_relaxation_from_the_neutral's_structure_in_ωB97M-V_eV": -0.67, "the_extra_electron's_orbital_in_the_relaxed_anion_in_ωB97M-V": {"percent_on": {"Ir 5d": 60, "O 2p": 32, "Ir 6s": 4}, "rms_radius_Å": 1.4, "note": "One of the two states is a broken-symmetry singlet, which can make this orbital too local.", "without_that_electron_it_is_a": "singlet"}}, "breaking": {"a_threshold_is": "The least energy that an electron has to bring, for two parts at rest in their lowest forms. An ion can appear later than that, since no barrier or rate of breaking is calculated, and attachment happens only at the molecule's resonances, which aren't calculated either. A negative threshold means that the step gives out energy. To break a bond into neutrals or an ion pair, an electron usually has to excite the molecule first, which can take several eV more than the energy given. Only the breaks that are listed were calculated, and another, such as one within a ligand or the loss of H2 or HX, may need less.", "breaks": [{"parts": [{"species": "Ir(OH)", "name": "hydroxoiridium", "spins": {"Ir(OH)": "triplet", "Ir(OH)⁺": "quartet", "Ir(OH)⁻": "quartet"}, "in_ωB97M-V_eV": {"adiabatic ionisation energy": 8.7, "adiabatic electron affinity": 1.16}}, {"species": "O", "name": "oxygen atom", "spins": {"O": "triplet", "O⁺": "quartet", "O⁻": "doublet"}, "in_ωB97M-V_eV": {"adiabatic ionisation energy": 13.79, "adiabatic electron affinity": 1.47}}], "thresholds": [{"bond dissociation energy at 0 K": "IrO(OH) → Ir(OH) + O", "eV": {"ωB97M-V": 5.56, "PBE0-D3(BJ)": 5.66, "r²SCAN-D4": 6.09, "B2GP-PLYP-D3(BJ)": 6.15, "CCSD(T)": 6.06}, "agreement": "They agree on its sign, and span 0.59 eV (11% of ωB97M-V's).", "of_which_eV": {"zero-point": -0.09, "spin–orbit": -0.33}}, {"dissociative ionisation": "e⁻ + IrO(OH) → Ir(OH)⁺ + O + 2 e⁻", "eV": {"ωB97M-V": 14.26, "PBE0-D3(BJ)": 14.3, "r²SCAN-D4": 14.82, "B2GP-PLYP-D3(BJ)": 14.88, "CCSD(T)": 14.82}, "agreement": "They agree on its sign, and span 0.62 eV (4% of ωB97M-V's).", "of_which_eV": {"zero-point": -0.1, "spin–orbit": -0.25}, "dissociation_energy_of_IrO(OH)⁺_into_these_in_ωB97M-V_eV": 4.59}, {"dissociative ionisation": "e⁻ + IrO(OH) → Ir(OH) + O⁺ + 2 e⁻", "eV": {"ωB97M-V": 19.35, "PBE0-D3(BJ)": 19.49, "r²SCAN-D4": 19.78, "B2GP-PLYP-D3(BJ)": 19.8, "CCSD(T)": 19.56}, "agreement": "They agree on its sign, and span 0.45 eV (2% of ωB97M-V's).", "of_which_eV": {"zero-point": -0.09, "spin–orbit": -0.33}, "dissociation_energy_of_IrO(OH)⁺_into_these_in_ωB97M-V_eV": 9.68}, {"dissociative attachment": "e⁻ + IrO(OH) → Ir(OH)⁻ + O", "eV": {"ωB97M-V": 4.4, "PBE0-D3(BJ)": 4.43, "r²SCAN-D4": 4.78, "B2GP-PLYP-D3(BJ)": 4.91, "CCSD(T)": 4.68}, "agreement": "They agree on its sign, and span 0.51 eV (12% of ωB97M-V's).", "of_which_eV": {"zero-point": -0.12, "spin–orbit": -0.15}, "dissociation_energy_of_IrO(OH)⁻_into_these_in_ωB97M-V_eV": 6.35}, {"dissociative attachment": "e⁻ + IrO(OH) → Ir(OH) + O⁻", "eV": {"ωB97M-V": 4.09, "PBE0-D3(BJ)": 4.3, "r²SCAN-D4": 4.6, "B2GP-PLYP-D3(BJ)": 4.78, "CCSD(T)": 4.66}, "agreement": "They agree on its sign, and span 0.69 eV (17% of ωB97M-V's).", "of_which_eV": {"zero-point": -0.09, "spin–orbit": -0.33}, "dissociation_energy_of_IrO(OH)⁻_into_these_in_ωB97M-V_eV": 6.05}, {"ion pair": "e⁻ + IrO(OH) → Ir(OH)⁺ + O⁻ + e⁻", "eV": {"ωB97M-V": 12.79, "PBE0-D3(BJ)": 12.94, "r²SCAN-D4": 13.33, "B2GP-PLYP-D3(BJ)": 13.51, "CCSD(T)": 13.43}, "agreement": "They agree on its sign, and span 0.72 eV (6% of ωB97M-V's).", "of_which_eV": {"zero-point": -0.1, "spin–orbit": -0.25}}]}, {"parts": [{"species": "IrO", "name": "iridium monoxide", "spins": {"IrO": "quartet", "IrO⁺": "quintet", "IrO⁻": "triplet"}, "in_ωB97M-V_eV": {"adiabatic ionisation energy": 9.36, "adiabatic electron affinity": 1.89}}, {"species": "OH", "name": "hydroxyl radical", "spins": {"OH": "doublet", "OH⁺": "triplet", "OH⁻": "singlet"}, "in_ωB97M-V_eV": {"adiabatic ionisation energy": 12.98, "adiabatic electron affinity": 1.7}}], "thresholds": [{"bond dissociation energy at 0 K": "IrO(OH) → IrO + OH", "eV": {"ωB97M-V": 4.38, "PBE0-D3(BJ)": 4.31, "r²SCAN-D4": 4.65, "B2GP-PLYP-D3(BJ)": 4.66, "CCSD(T)": 4.78}, "agreement": "They agree on its sign, and span 0.47 eV (11% of ωB97M-V's).", "of_which_eV": {"zero-point": -0.14, "spin–orbit": -0.22}}, {"dissociative ionisation": "e⁻ + IrO(OH) → IrO⁺ + OH + 2 e⁻", "eV": {"ωB97M-V": 13.74, "PBE0-D3(BJ)": 13.59, "r²SCAN-D4": 13.79, "B2GP-PLYP-D3(BJ)": 14.13, "CCSD(T)": 14.05}, "agreement": "They agree on its sign, and span 0.54 eV (4% of ωB97M-V's).", "of_which_eV": {"zero-point": -0.14, "spin–orbit": -0.16}, "dissociation_energy_of_IrO(OH)⁺_into_these_in_ωB97M-V_eV": 4.07}, {"dissociative ionisation": "e⁻ + IrO(OH) → IrO + OH⁺ + 2 e⁻", "eV": {"ωB97M-V": 17.35, "PBE0-D3(BJ)": 17.27, "r²SCAN-D4": 17.64, "B2GP-PLYP-D3(BJ)": 17.59, "CCSD(T)": 17.71}, "agreement": "They agree on its sign, and span 0.44 eV (3% of ωB97M-V's).", "of_which_eV": {"zero-point": -0.18, "spin–orbit": -0.22}, "dissociation_energy_of_IrO(OH)⁺_into_these_in_ωB97M-V_eV": 7.68}, {"dissociative attachment": "e⁻ + IrO(OH) → IrO⁻ + OH", "eV": {"ωB97M-V": 2.49, "PBE0-D3(BJ)": 2.34, "r²SCAN-D4": 2.43, "B2GP-PLYP-D3(BJ)": 2.65, "CCSD(T)": 2.59}, "agreement": "They agree on its sign, and span 0.31 eV (12% of ωB97M-V's).", "of_which_eV": {"zero-point": -0.14, "spin–orbit": 0.02}, "dissociation_energy_of_IrO(OH)⁻_into_these_in_ωB97M-V_eV": 4.45}, {"dissociative attachment": "e⁻ + IrO(OH) → IrO + OH⁻", "eV": {"ωB97M-V": 2.67, "PBE0-D3(BJ)": 2.74, "r²SCAN-D4": 3.04, "B2GP-PLYP-D3(BJ)": 2.93, "CCSD(T)": 3.0}, "agreement": "They agree on its sign, and span 0.37 eV (14% of ωB97M-V's).", "of_which_eV": {"zero-point": -0.13, "spin–orbit": -0.22}, "dissociation_energy_of_IrO(OH)⁻_into_these_in_ωB97M-V_eV": 4.63}, {"ion pair": "e⁻ + IrO(OH) → IrO⁺ + OH⁻ + e⁻", "eV": {"ωB97M-V": 12.04, "PBE0-D3(BJ)": 12.02, "r²SCAN-D4": 12.18, "B2GP-PLYP-D3(BJ)": 12.39, "CCSD(T)": 12.27}, "agreement": "They agree on its sign, and span 0.37 eV (3% of ωB97M-V's).", "of_which_eV": {"zero-point": -0.14, "spin–orbit": -0.16}}]}], "notes": ["In ωB97M-V the lowest dissociative ionisation here is e⁻ + IrO(OH) → IrO⁺ + OH + 2 e⁻, at 13.74 eV. It's the lowest in the other methods too.", "In ωB97M-V the lowest dissociative attachment here is e⁻ + IrO(OH) → IrO⁻ + OH, at 2.49 eV. It's the lowest in the other methods too."]}, "structures": [{"species": "IrO(OH)", "spin": "singlet", "spins_relaxed": ["singlet", "triplet", "quintet"], "starts_relaxed": {"by the learned potential": 58, "by DFT": 15}, "in_ωB97X-D3(BJ)": {"parts": [{"part": "Ir", "count": 1, "Hirshfeld_charge_e": 0.21}, {"part": "O", "count": 1, "distances_Å": {"Ir–O": 1.649}, "Hirshfeld_charge_e": -0.18}, {"part": "OH", "count": 1, "distances_Å": {"Ir–O": 1.784}, "Hirshfeld_charge_e": -0.03}], "angles_degrees": {"O–Ir–O": [174]}, "zero_point_energy_eV": 0.43, "harmonic_wavenumbers_cm⁻¹": "53 477 494 835 1127 3957", "atoms_Å": "Ir 0.000 0.000 0.000; O -0.401 -0.533 -1.508; O 0.321 0.716 1.602; H 0.353 1.248 2.396"}}, {"species": "IrO(OH)⁺", "spin": "doublet", "⟨S²⟩_in_ωB97M-V": 0.75, "spins_relaxed": ["doublet", "quartet"], "starts_relaxed": {"by the learned potential": 26, "by DFT": 9}, "in_ωB97X-D3(BJ)": {"parts": [{"part": "Ir", "count": 1, "Hirshfeld_charge_e": 0.87, "Hirshfeld_spin": 0.9}, {"part": "O", "count": 1, "distances_Å": {"Ir–O": 1.622}, "Hirshfeld_charge_e": -0.01, "Hirshfeld_spin": 0.1}, {"part": "OH", "count": 1, "distances_Å": {"Ir–O": 1.761}, "Hirshfeld_charge_e": 0.14, "Hirshfeld_spin": 0.0}], "angles_degrees": {"O–Ir–O": [179]}, "zero_point_energy_eV": 0.444, "harmonic_wavenumbers_cm⁻¹": "41 55 601 606 915 1181 3769", "atoms_Å": "Ir 0.000 0.000 0.000; O -0.300 -0.662 -1.450; O 0.335 0.703 1.579; H 0.529 1.077 2.454"}}, {"species": "IrO(OH)⁻", "spin": "doublet", "⟨S²⟩_in_ωB97M-V": 0.76, "spins_relaxed": ["doublet", "quartet"], "electronic_energies_of_other_low_spins_over_this_one_eV": {"quartet": {"ωB97M-V": 0.51, "PBE0-D3(BJ)": 0.56, "r²SCAN-D4": 0.56, "B2GP-PLYP-D3(BJ)": 0.72}}, "starts_relaxed": {"by the learned potential": 40, "by DFT": 10}, "in_ωB97X-D3(BJ)": {"parts": [{"part": "Ir", "count": 1, "Hirshfeld_charge_e": -0.28, "Hirshfeld_spin": 0.68}, {"part": "O", "count": 1, "distances_Å": {"Ir–O": 1.715}, "Hirshfeld_charge_e": -0.42, "Hirshfeld_spin": 0.27}, {"part": "OH", "count": 1, "distances_Å": {"Ir–O": 1.92}, "Hirshfeld_charge_e": -0.3, "Hirshfeld_spin": 0.05}], "angles_degrees": {"O–Ir–O": [171]}, "zero_point_energy_eV": 0.399, "harmonic_wavenumbers_cm⁻¹": "56 268 618 690 980 3823", "atoms_Å": "Ir 0.000 0.000 0.000; O -0.360 -0.779 -1.485; O 0.467 0.610 1.759; H -0.315 0.618 2.324"}}], "notes_on_the_results": {"doubts": ["ωB97M-V is 0.63 eV from CCSD(T) for e⁻ + IrO(OH) → Ir(OH)⁺ + O⁻ + e⁻ (and over 0.35 eV for 5 more thresholds), so the main value is unsure.", "CCSD(T) is unsure, since its triples move it by 0.90 eV for e⁻ + IrO(OH) → Ir(OH)⁺ + O + 2 e⁻ (and over 0.6 eV for 5 more thresholds).", "The spin–orbit shift, which is only rough for a transition metal's ions, is 0.33 eV for e⁻ + IrO(OH) → Ir(OH) + O⁻ (and over 0.3 eV for 2 more thresholds).", "The doublet of Ir(OH)⁻ lies too close to its quartet to be sure of its spin.", "The methods disagree on the spin of IrO: the doublet is lower in r²SCAN-D4, by up to 0.04 eV. The relaxed IrO is taken as the quartet in every method.", "In the reference determinant of B2GP-PLYP-D3(BJ), IrO(OH)⁺ at the neutral's structure is a mixture of spins (⟨S²⟩ is 0.98, against 0.75 for a pure doublet), which makes B2GP-PLYP-D3(BJ) less sure.", "In ωB97M-V, IrO(OH) at the anion's structure is a mixture of spins (⟨S²⟩ is 0.22, against 0.00 for a pure singlet), and no energy is corrected for that."]}, "run_times": ["search over shapes, conformers and spins, with the learned potential OrbMol-v2, 3 runs (2 to 4 atoms): 9 to 25 s each on 4 vCPUs (AMD EPYC).", "ωB97X-D3(BJ) relaxations of a neutral species, with its vibrations, and its single points in four functionals and with spin–orbit coupling, and its ions at that structure, its Hartree–Fock orbitals and its dipole in small fields, in PySCF, 5 runs (1 to 4 atoms): 21 to 732 s each on 4 vCPUs (AMD EPYC, Intel Xeon).", "CCSD(T) in a quadruple-zeta basis, in PySCF, 12 runs (2 to 4 atoms): 86 to 359 s each on 8 vCPUs (AMD EPYC, Intel Xeon).", "search over the ions' shapes, conformers and spins, with the learned potential OrbMol-v2, 2 runs (3 to 4 atoms): 17 to 33 s each on 4 vCPUs (AMD EPYC).", "ωB97X-D3(BJ) relaxations of a cation, with its vibrations, and its single points in four functionals and with spin–orbit coupling, in PySCF, 5 runs (1 to 4 atoms): 7 to 390 s each on 4 vCPUs (AMD EPYC, Intel Xeon).", "ωB97X-D3(BJ) relaxations of an anion, with its vibrations, and its single points in four functionals and with spin–orbit coupling, in PySCF, 5 runs (1 to 4 atoms): 10 to 893 s each on 4 vCPUs (AMD EPYC).", "CCSD(T) in a quadruple-zeta basis, in PySCF, 6 runs (1 to 2 atoms): 5 to 10 s each on 4 vCPUs (AMD EPYC).", "a repeat of a neutral's Hartree–Fock orbitals, in PySCF (4 atoms): 13 s on 16 vCPUs (AMD EPYC).", "a repeat of two charges' ωB97M-V single points, for the orbital between them, in PySCF (4 atoms): 52 s on 4 vCPUs (AMD EPYC)."]}